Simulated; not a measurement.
{"formula": "TlCdCoCl5", "space_group": "C2/c", "property": "magnetic ordering temperature, exchange couplings and magnons", "method": {"name": "r²SCAN+U+rVV10 (U = 2.3 eV on Co) fit to collinear orders' energies, with a classical Monte Carlo", "program": "The DFT code and UppASD 6.0.2", "known_error": "On oxides and fluorides with a U it was mostly too low, and came within a quarter of the measured ordering temperature for 7 of 9 in our first test but only 1 of 11 in a second, where it gave 0.1 to 2 times the measured one, and it was far too high for a ferromagnetic iodide."}, "notes": ["These values belong to the calculated collinear order, which may well not be the real one, and another order would have others.", "The couplings are from the energies of collinear orders, with the relaxed crystal held. 16 runs were made, in cells of up to 32 atoms. The k-meshes have 12 to 24 points.", "The Curie–Weiss temperature is much rougher than an ordering temperature, and can have the wrong sign where couplings compete.", "With the same couplings, quantum spins S would have mean-field and Curie–Weiss temperatures (S + 1)/S times as large as these classical ones.", "With a U the couplings and magnons may still be too strong. Classical spins order too low, which can hide that in the temperature.", "The values leave out spin–orbit coupling.", "The remaining notes are on the crystal's structure and ground state.", "In our tests on five chlorides and bromides, the gap in r²SCAN with a U was up to 1.5 eV too narrow.", "r²SCAN+U+rVV10 can choose the wrong magnetic order, or give one to a crystal that really has none."], "caution": "Some of these results are doubtful; see the notes after them.", "structure": {"cell": {"a": 8.636, "b": 11.688, "c": 9.162, "beta": 112.02}, "sites": [["Tl", "4e", 0, 0.3509, 0.25], ["Cd", "4a", 0, 0, 0], ["Co", "4e", 0, 0.6844, 0.25], ["Cl", "4e", 0, 0.0853, 0.25], ["Cl", "8f", 0.119, 0.2067, 0.6146], ["Cl", "8f", 0.1844, 0.4241, 0.9472]], "relaxed_in": "r²SCAN+U+rVV10 (U = 2.3 eV on Co)", "starting_structure": "a calculated one from the Alexandria database"}, "values": {"neel_temperature_K": null}, "ground_state": {"method": "r²SCAN+U+rVV10", "program": "dft", "energy_above_hull_meV_per_atom": 52, "magnetic_order": "antiferromagnetic", "kind_of_order_is_decided_in_this_method": false}, "notes_on_the_results": {"notes": ["The fit is too poor for any of the figures below to be given as a value. Such a misfit comes from couplings of more than two spins, from orbitals that are filled differently in different orders, or from longer couplings than could be fitted.", "They are fitted to E = −Σ J e·e over pairs of unit vectors, so a positive J favours parallel spins. There are 7 couplings, out to 9.2 Å, which take in those of longer bonds. Of the couplings, 4 are too small to tell from none, and taken as none. The fit misses the energies by 0.04 meV per spin, where those energies span 0.49 meV per spin. The spins are Co 3.0 μB, by the orders' net moments.", "The chief couplings in meV, each with the first atom's number of such neighbours and how their spins lie: Co–Co −0.03 (2 at 6.29 Å, parallel), −0.08 (4 at 7.27 Å, opposed), −0.05 (2 at 7.54 Å, opposed).", "All of one atom's couplings add up to: Co +0.37 meV. In such a sum each counts as positive where it favours this order. In the model, parallel spins lie 0.43 meV per spin above this order, with the structure held.", "In the model this order is stable against every small turn, so no spiral, canting or other order lies lower.", "In a classical Monte Carlo (UppASD) it orders at 0.86 K, against 1.4 K in mean field. The order's stiffness depends on distant couplings, which stand in for all longer ones, so the Monte Carlo's figure is rough. The Curie–Weiss temperature is −1.9 K for these classical spins.", "Magnons, by UppASD's linear spin-wave theory without anisotropy: their band is 0.29 meV wide, and long waves travel at 0.21 km/s in the fastest direction and 0.03 in the slowest. But the long waves depend too much on distant couplings for that to be given as a value.", "The remaining notes are on the crystal's structure and ground state.", "The magnetic order is undecided, since the lowest states are too close to rank with confidence.", "The gap depends on the order: in r²SCAN+U+rVV10 and on the same k-points, another state, with a net moment of 3.0 μB per formula unit, has a gap that is 0.16 eV narrower."]}, "run_times": {"this_property": ["r²SCAN+U+rVV10 single point, 14 runs (32 atoms, spin-polarised): from 18 s (12 k-points) to 52 s (18 k-points) on 16 vCPUs (Intel Xeon), summing to 6.8 min.", "r²SCAN+U+rVV10 single point, 2 runs (16 atoms, 24 k-points, spin-polarised): 28 to 41 s each on 4 vCPUs (Intel Xeon).", "UppASD, classical Heisenberg Monte Carlo temperature scan with the model's ground state and spin waves (4 spins and 16 couplings per cell, supercells of some thousands of spins): 19 s on 16 vCPUs (AMD EPYC).", "Together these used 2.0 vCPU-hours."]}}